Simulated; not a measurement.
{"formula": "MnSn", "space_group": "P6/mmm", "property": "surface energy and work function", "of": {"face": "(1 0 -1 1)", "terminations": ["2 Mn, with Sn at 1.10 Å beneath it as cut", "Sn, with MnSn at 0.58 Å beneath it as cut"]}, "method": {"name": "r²SCAN on a slab", "program": "dft", "known_error": "In our r²SCAN tests on four faces of Fe and Ni, work functions were 0.25 to 1.0 eV too low, and Fe's mean surface energy matched measurement; other magnets' are untested."}, "notes": ["The slab was started in the crystal's magnetic order, and no other was tried at the face.", "The surface stress is rough: in our test on one face of a metal, it went from 0.8 to 1.9 N/m with the mesh and the thickness.", "The moments are sizes, for each element's outermost atoms, however deep those lie. Each is within a sphere whose radius is about 0.4 of its atom's shortest bond, so a change in that bond at the face changes the value by that alone.", "The cut breaks 21.9 Mn–Sn (2.77 to 2.80 Å), 5.5 Mn–Mn (2.77 to 2.79 Å) and 2.7 Sn–Sn (3.17 Å) bonds per nm², for the two new faces together.", "The slab's two sides differ, so its energy and stress are their means, and any pair of numbers is in the order of the terminations.", "The slab is bare and stoichiometric. A learned potential (PET-OMat) chose its cut and starting positions, from which r²SCAN relaxed it, with its middle held. A reconstruction may have been missed, and no other thickness was tried.", "The values leave out spin–orbit coupling.", "The remaining notes are on the crystal's structure and ground state.", "r²SCAN puts grey tin, the reference for Sn, about 0.1 eV per atom too far below white tin, the metal (against the real difference in Mehl et al., arXiv:2010.07168). So a metal's formation energy can be about 0.1 eV too high for each Sn atom, as our fit to measured intermetallics also finds, with a wide scatter. That changes its energy above the hull only where elemental Sn is a competing phase.", "r²SCAN can give a metal moments that are too large, or that the real one lacks, and can choose the wrong order.", "r²SCAN's large moments on Mn made several metals' volumes over 5% too large in our tests."], "caution": "The crystal's structure or ground state is in some doubt; see the notes after the results.", "structure": {"cell": {"a": 5.524, "c": 4.559}, "sites": [["Mn", "3f", 0.5, 0, 0], ["Sn", "1a", 0, 0, 0], ["Sn", "2d", "1/3", "2/3", 0.5]], "relaxed_in": "r²SCAN", "starting_structure": "a calculated one from the Open Quantum Materials Database", "slab": {"atoms": 48, "thickness_A": 13.2, "surface_cell": {"a": 7.18, "b": 10.57, "gamma": 74.1}}}, "values": {"mean_surface_energy_J_per_m2": 1.06, "work_function_eV": [3.99, 4.59], "mean_tensile_surface_stress_averaged_over_directions_N_per_m": 0.6, "outer_atoms_move_out_from_slab_middle_A": [{"Mn": -0.01}, {"Sn": 0.12}], "moment_within_spheres_of_topmost_atoms_μB": [{"Mn": 4.08}, {"Mn": 3.96}], "their_moment_within_spheres_in_the_crystal_μB": [{"Mn": 3.45}, {"Mn": 3.36}]}, "ground_state": {"method": "r²SCAN", "program": "dft", "energy_above_hull_meV_per_atom": 10, "magnetic_order": "antiferromagnetic"}, "notes_on_the_results": {"notes": ["Another cut of this face gives 1.09 J/m², as the mean of its two sides.", "The remaining notes are on the crystal's structure and ground state.", "In its magnetic order, a distortion strains the crystal by up to 0.3% and shifts atoms by up to 0.05 Å, which is averaged out in the structure that is given."]}, "run_times": {"this_property": ["The learned potential PET-OMat, first guess at the structure, which DFT may not use (12 atoms): 8 s on 4 vCPUs (AMD EPYC).", "The learned potential PET-OMat, screening and relaxations of candidate slabs, 3 runs (at most 96 atoms): from 60 s (1 face) to 2.8 min (12 faces) on 16 vCPUs (AMD EPYC), summing to 5.2 min.", "r²SCAN relaxation in a fixed cell (36 atoms, 28 k-points, spin-polarised, cell with vacuum, 7 steps): 7 s on one H100 GPU.", "r²SCAN relaxation in a fixed cell (24 atoms, 56 k-points, spin-polarised, cell with vacuum, 5 steps): 2.5 min on 4 vCPUs (AMD EPYC 9R45).", "r²SCAN single point (36 atoms, 60 k-points, spin-polarised, cell with vacuum): 3.0 min on 16 vCPUs (Intel Xeon 6975P-C).", "r²SCAN single point, 3 runs (spin-polarised): from 69 s (12 atoms, 840 k-points) to 3.8 min (24 atoms, 120 k-points, cell with vacuum) on 4 vCPUs, summing to 6.3 min.", "r²SCAN relaxation in a fixed cell, 3 runs (48 atoms, spin-polarised, cell with vacuum): from 2.7 min (28 k-points, 4 steps) to 3.6 min (24 k-points, 6 steps) on 16 vCPUs (AMD EPYC), summing to 9.2 min.", "r²SCAN single point, 5 runs (spin-polarised): from 68 s (12 atoms, 960 k-points) to 4.4 min (48 atoms, 48 k-points, cell with vacuum) on 16 vCPUs (AMD EPYC), summing to 14 min.", "Together these used 9.0 vCPU-hours and 7 s of an H100.", "These runs were for 5 cuts of its faces together."]}}